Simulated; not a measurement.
{"formula": "LiSmO2", "space_group": "P2_1/c", "property": "band gap", "method": {"name": "HSE06, without phonons or spin–orbit coupling", "program": "our DFT code"}, "notes": ["Real 4f levels can lie within the gap, and absorb light below it.", "Coordinates of k are in the reciprocal axes of the conventional cell.", "The remaining notes are on the crystal's structure and ground state.", "Sm is calculated as trivalent, with its 4f electrons held in the core, so their moment and levels are left out. Its PAW file is pslibrary's, regenerated with an added f projector that was set by agreement with VASP."], "caution": "The crystal's structure or ground state is in some doubt; see the notes after the results.", "structure": {"cell": {"a": 5.686, "b": 5.995, "c": 5.675, "beta": 102.68}, "sites": [["Li", "4e", 0.1629, 0.1394, 0.1775], ["Sm", "4e", 0.2985, 0.5699, 0.1959], ["O", "4e", 0.072, 0.6331, 0.7956], ["O", "4e", 0.4143, 0.2387, 0.9835]], "relaxed_in": "r²SCAN", "starting_structure": "a calculated one from the Materials Project"}, "values": {"band_gap_eV": 5.2, "gap_type": "indirect", "valence_top_at": "Γ", "conduction_bottom_at": "zone-boundary point k = (0.5, 0, 0)", "least_direct_gap_eV": 5.53, "least_direct_gap_at": "zone-boundary point k = (0.5, 0, 0)"}, "ground_state": {"method": "r²SCAN", "program": "our DFT code", "energy_above_hull_meV_per_atom": 0, "band_gap_eV": 4.2, "magnetic_order_without_4f_moments": "none"}, "notes_on_the_results": {"notes": ["The remaining notes are on the crystal's structure and ground state.", "Only estimates put some other structures of this formula higher, so one may still be lower. They rest partly on a stored DFT result in VASP's r²SCAN, shifted by a fit to the scale of our DFT code's r²SCAN, and partly on a structure that a learned potential relaxed, and DFT didn't."], "on_the_method": {"known_error": "In our tests on crystals other than halides to which it gave 4 to 6 eV, HSE06 missed 14 measured band gaps by 0.4 eV on average, nearly always too narrow, and 28 edges of absorption by as much, either way."}}, "run_times": {"this_property": ["Our DFT code, HSE06 single point with band energies (16 atoms, 36 k-points, bands at 4 k-points): 72 s on 16 vCPUs (AMD EPYC)."]}}